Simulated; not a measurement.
{"formula": "Ba4SnP", "space_group": "C2/c", "property": "band gap", "method": {"name": "HSE06, without phonons or spin–orbit coupling", "program": "dft", "known_error": "In our tests HSE06 closed several narrow gaps, of up to 0.3 eV, and an optical one of 0.75 eV. A zero can also be false where the real crystal has a lower symmetry."}, "caution": "The crystal's structure or ground state is in some doubt; see the notes after the results.", "values": {"band_gap_eV": 0.0}, "structure": {"cell": {"a": 10.456, "b": 16.767, "c": 8.075, "beta": 126.56}, "sites": [["Ba", "8f", 0.1365, 0.2014, 0.1369], ["Ba", "8f", 0.2389, 0.4646, 0.2688], ["Sn", "4e", 0, 0.6341, 0.25], ["P", "4e", 0, 0.0576, 0.25]], "relaxed_in": "r²SCAN", "starting_structure": "a calculated one from the Alexandria database"}, "ground_state": {"method": "r²SCAN", "program": "dft", "energy_above_hull_meV_per_atom": 68, "band_gap_eV": 0.0, "band_gap_with_spin_orbit_eV": 0.0, "magnetic_order": "ferromagnetic", "kind_of_order_is_decided_in_this_method": false}, "notes_on_the_results": {"notes": ["The valence and conduction bands overlap, by at least 0.39 eV.", "Neither spin has a gap at the Fermi level in HSE06.", "The remaining notes are on the crystal's structure and ground state.", "The magnetic order is undecided, since a rougher run with opposed spins, which are slight within the atomic spheres, ended near or below parallel spins and wasn't followed up. DFT often gives a metal weak moments that the real one lacks, so this one's may not be real."]}, "run_times": {"this_property": ["HSE06 single point with band energies (12 atoms, 36 k-points, bands at 9 k-points, spin-polarised): 56 s on 32 vCPUs (Intel Xeon)."]}}